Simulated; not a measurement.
{"formula": "UAsSe", "space_group": "P4/nmm", "property": "magnetic ground state among collinear orders", "method": {"name": "r²SCAN", "program": "dft", "known_error": "On compounds of Ce, Yb and the actinides in our tests, it told rightly whether a magnet has a net moment or is an antiferromagnet in 29 of 41, and gave moments to 30 of 43 that have no magnetic order."}, "notes": ["The moments are spins alone, and a site's is that within a sphere whose radius is about 0.4 of its atom's shortest bond.", "The values with spin–orbit coupling rest on a further run, with no atom moved and the spins started along c. All the others leave it out.", "The polarisation is averaged over about 0.1 eV.", "A partly filled 5f shell has several states in r²SCAN, and a calculation can end in one that is up to 0.1 eV per atom above the lowest, with another gap and another ranking of the magnetic orders. In our tests, r²SCAN's volumes for metals with moments on uranium ran from 4% too small to 7% too large.", "The moments on uranium are the spins alone, without the orbital moment, which opposes the spin and is usually as large or larger. The real moments on uranium, and their order, may be quite different, and in many such metals they vanish.", "DFT can miss strong correlation in the 5f bands of uranium, so the real states at the Fermi level may be quite different.", "r²SCAN can give a metal moments that are too large, or that the real one lacks, and can choose the wrong order."], "caution": "Some of these results are doubtful; see the notes after them.", "structure": {"origin_choice": 2, "cell": {"a": 4.001, "c": 8.677}, "sites": [["U", "2c", 0.25, 0.25, 0.269], ["As", "2a", 0.75, 0.25, 0], ["Se", "2c", 0.25, 0.25, 0.6289]], "relaxed_in": "r²SCAN", "starting_structure": "a measured one from the Crystallography Open Database"}, "values": {"magnetic_order": "ferromagnetic", "kind_of_order_is_decided_in_this_method": false, "net_moment_μB_per_formula_unit": 2.66, "magnetisation_T": 0.45, "site_moments_μB": {"U": 2.42, "As": -0.04, "Se": -0.05}, "spin_polarisation_at_fermi_level_percent": 77, "with_spin_orbit": {"sizes_of_spin_moments_μB": {"U": 2.26}, "net_spin_moment_μB_per_formula_unit": 2.48}, "without_it_on_the_same_k_points": {"sizes_of_spin_moments_μB": {"U": 2.41}, "net_spin_moment_μB_per_formula_unit": 2.62}, "list_of_orders": [{"order": "parallel spins", "energy_meV_per_magnetic_atom": 0}, {"order": "spins opposed in none of the U–U pairs at 4.00 Å, all at 4.91 Å, none at 5.46 Å and none at 5.66 Å", "energy_meV_per_magnetic_atom": 1.2}, {"order": "spins opposed in 1/4 of the U–U pairs at 4.00 Å, 1/4 at 4.91 Å, 1/4 at 5.46 Å and half at 5.66 Å", "energy_meV_per_magnetic_atom": 24}, {"order": "spins opposed in none of the U–U pairs at 4.00 Å, none at 4.91 Å, all at 5.46 Å and none at 5.66 Å", "energy_meV_per_magnetic_atom": 34}, {"order": "spins opposed in half of the U–U pairs at 4.00 Å, half at 4.91 Å, half at 5.46 Å and all at 5.66 Å", "energy_meV_per_magnetic_atom": 46}]}, "measured": ["The measured magnetic order is ferromagnetic, at low temperature (quoted by Henkie et al., Journal of Alloys and Compounds, 1995).", "A real order can be non-collinear, or repeat over a longer distance than any of the few arrangements that are calculated.", "Measured: ordered moment 1.36 μB (for U, neutron diffraction).", "Measured: ordered moment 1.5 μB (ZrSiS type, for U).", "Measured: saturation moment per atom 0.43 μB (4.2 K, spontaneous moment from easy-axis magnetisation)."], "ground_state": {"method": "r²SCAN", "program": "dft", "energy_above_hull_meV_per_atom": 0}, "notes_on_the_results": {"notes": ["By their coarse meshes of k-points, the list's energies can be several meV off.", "The magnetic order is undecided, since the lowest states are too close to rank with confidence. One of them has opposed spins and no net moment, and the values are for another. The pairs that Se bridges at over 140° are U–Se–U at 5.66 Å (145°).", "This is the lowest state found from eight collinear starts. The list's distances and energies, per U, are from rougher runs with fewer k-points, on the structure relaxed from parallel spins. With the full k-points, and relaxed only where that promised a gain, the best other state lies 1.1 meV per U higher. The list leaves out further states, from +37 up."]}}